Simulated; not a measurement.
{"material": "amorphous SiO₂/largely crystalline HfO₂ with an oxide layer of 50% Al and 50% Po", "family": "dipole layers between amorphous silica and largely crystalline hafnia", "design": {"dopant": "Al", "codopant": "Po", "share": 50}, "added_cations_1e14_per_cm2": {"Al": 3.63, "Po": 3.63}, "method": "Learned potentials made this structure. NEP89 quenched the two films, and PET-MAD relaxed them, and then, with every mass set to 25 u, melted the middle of the stack at 5000 K, held it at 3200 K for 4.5 ps, cooled it to 1400 K in 9 ps and then to 100 K, and relaxed it. r²SCAN at 500 eV (PAW, Γ point, dipole correction) then relaxed it for up to 12 steps, towards 0.12 eV/Å. Atoms tagged 0 stayed where the potentials put them, and those tagged 2 moved as one body. The undoped stacks' and crystalline oxides' values were calculated beforehand in the DFT code, with the same PAW files. A threshold shift is the vacuum step of a blank, which is the same stack with a layer of HfO₂, less this stack's.", "check_against_measurements": "This method missed its check: for six elements, differences between mean shifts were 0.32 V off, where 0.25 was allowed and predicting no change gives 0.44. That supports a large change's direction, and not its size. The other quantities are unchecked. Measured with Al alone, in other stacks: +40 mV for each 10¹⁴/cm² (Suarez-Segovia et al., IEEE Electron Device Letters), and +0.12 V for 0.56 nm of its oxide (Zheng et al., IEEE Transactions on Electron Devices, 2022). No measured shift was compared for Po.", "limits": "There is no silicon channel, gate metal or fixed charge, and the layer was put at the interface by hand. The potentials have no explicit long-range electrostatics. PET-MAD's energies favour large dipoles more than r²SCAN's do, so it probably exaggerates differences between layers. The slab's free faces can set its gap. The melt's height is fixed by an assumed volume for each oxide, which the added thickness mostly repeats.", "note": "This is one small glass. Its step scatters from glass to glass by 0.6 to 1.2 V, depending on the layer, so only the mean of many is a prediction. A state's shares are as the DFT code divides it among the atoms, and another division would give other shares.", "zero_of_the_shifts": "The blank only adds HfO₂ to HfO₂, which should shift nothing, yet its vacuum step lies 0.26 ± 0.05 V from that of the stack with no layer, for an unknown cause. So the zero of these shifts is unsure by about that much, and those from the blank were mostly more negative than the measured ones.", "threshold_shift_of_all_cells_V": {"mean": -0.625, "standard_error": 0.078, "cells": 123, "mean_from_the_stack_with_no_layer": -0.358}, "r2SCAN": {"vacuum_step_hafnia_less_silica_eV": -1.333, "slab_gap_eV": 3.583, "highest_filled_state_shares": {"O": 0.92, "Si": 0.0, "Hf": 0.03, "Po": 0.04, "Al": 0.01}, "lowest_empty_state_shares": {"O": 0.47, "Si": 0.01, "Hf": 0.03, "Po": 0.49, "Al": 0.0}, "threshold_shift_V": 0.565, "largest_force_left_eV_per_angstrom": 0.056, "dopants": {"Al": {"effective_coordination_number": 4.55, "oxygen_bond_angstrom": 1.828, "share_of_its_oxygens_on_Si": 0.18, "share_of_its_oxygens_on_Hf": 0.76}, "Po": {"effective_coordination_number": 3.68, "oxygen_bond_angstrom": 2.079, "share_of_its_oxygens_on_Si": 0.15, "share_of_its_oxygens_on_Hf": 0.69}}, "Si_O_Si_bridges": 43, "oxygens_on_one_Si": 10, "O_O_bonds": 0}, "structure_from_the_learned_potentials": {"cell_angstrom": [10.5, 10.5, 29.0], "elements": "O Si Si O O Si Si O O Si O O O O O O Si Si O O O O O Si O O O O O Si O O Si Si Si O O O O O Si O Si O O Si O Si O O O O O O Si Si Si O Si O Si O O O O O Si Si Si O O O O O Hf O O O O O Hf O Hf O Hf O O O O Hf O O O O O Hf O Hf Hf O Hf O O Hf Hf O O O O Hf O O Hf O O Hf Hf O Hf Hf O Hf Hf O O O Hf O O O O Hf O Hf O O Hf Hf O O O O O O Po Al O Po O O Po O O Al O O O O O O O Al O Po O Al", "tags": "1000100101101101111100110000111110100111001011001001100111001011001001112222122121212212112222211222212112121122122112121111112121122112221111111111111111111111111111", "positions_angstrom": [[0.524, 3.586, 10.589], [0.858, 0.258, 6.499], [0.683, 7.931, 6.151], [0.767, 7.976, 7.782], [4.937, 6.026, 12.905], [5.648, 7.048, 6.406], [1.409, 3.101, 6.564], [7.575, 6.493, 13.6], [6.904, 7.275, 5.354], [2.675, 0.144, 10.815], [0.24, 8.063, 11.937], [8.52, 2.298, 8.027], [2.868, 2.21, 13.69], [4.242, 0.188, 10.473], [2.857, 6.079, 7.871], [1.022, 5.469, 12.465], [0.641, 6.425, 16.411], [8.086, 0.974, 11.885], [8.303, 7.931, 11.009], [2.039, 9.337, 10.054], [10.346, 3.455, 6.306], [1.143, 9.414, 5.617], [3.005, 5.171, 19.41], [9.58, 8.886, 11.145], [4.306, 6.373, 5.75], [8.108, 4.556, 6.805], [7.948, 8.412, 7.438], [8.141, 2.042, 5.554], [9.213, 10.285, 11.882], [7.477, 2.48, 9.282], [6.771, 5.851, 11.182], [1.56, 6.544, 10.142], [4.276, 7.109, 11.856], [8.178, 8.204, 5.818], [5.794, 0.242, 10.207], [1.36, 10.481, 8.022], [1.685, 6.778, 5.624], [2.13, 1.612, 10.366], [6.332, 9.441, 9.419], [2.759, 7.366, 12.361], [8.206, 0.493, 6.107], [6.148, 6.028, 7.554], [6.521, 5.568, 12.778], [6.993, 0.261, 7.202], [0.594, 4.827, 16.61], [1.359, 6.892, 11.741], [1.627, 2.932, 8.151], [8.802, 3.104, 6.63], [9.998, 9.285, 9.637], [5.395, 8.51, 7.135], [6.852, 3.969, 9.056], [8.28, 2.07, 10.662], [4.15, 6.578, 10.298], [9.749, 0.4, 6.622], [2.838, 5.842, 6.277], [1.816, 3.082, 9.753], [8.169, 6.376, 10.6], [9.602, 1.208, 16.769], [6.639, 9.308, 7.871], [1.596, 1.596, 5.931], [10.4, 4.462, 11.818], [2.412, 4.269, 5.992], [5.123, 8.497, 11.985], [6.146, 1.558, 9.343], [9.667, 7.594, 5.628], [8.064, 9.692, 5.112], [2.911, 5.862, 9.498], [0.899, 9.18, 8.872], [7.376, 5.182, 8.123], [8.288, 6.165, 9.0], [9.739, 3.576, 12.95], [2.941, 4.266, 9.874], [4.572, 6.602, 22.076], [4.242, 8.352, 23.887], [3.094, 10.102, 23.461], [7.051, 4.852, 23.841], [8.982, 3.195, 18.57], [9.495, 8.355, 23.884], [7.094, 10.106, 21.881], [0.665, 4.878, 20.231], [0.43, 1.352, 22.355], [8.3, 6.976, 19.017], [5.687, 4.851, 22.362], [0.549, 8.34, 20.206], [3.097, 3.102, 23.459], [1.799, 4.858, 23.837], [0.839, 1.314, 20.258], [7.1, 6.596, 21.879], [6.892, 9.279, 14.35], [7.005, 10.212, 19.79], [4.57, 3.102, 22.068], [4.568, 10.105, 22.076], [9.821, 6.606, 22.071], [1.798, 1.352, 23.827], [9.494, 4.858, 23.888], [1.906, 9.886, 19.746], [1.716, 0.061, 15.536], [8.35, 6.602, 23.464], [5.685, 1.354, 22.366], [9.492, 1.348, 23.883], [8.348, 3.103, 23.469], [5.504, 0.763, 16.119], [1.844, 3.106, 21.875], [1.856, 3.242, 19.684], [4.725, 4.699, 18.463], [7.1, 3.103, 21.883], [3.701, 2.86, 19.12], [9.82, 3.106, 22.079], [5.818, 1.42, 20.167], [9.721, 1.098, 18.838], [9.814, 10.102, 22.066], [7.053, 8.352, 23.833], [9.833, 3.255, 16.696], [1.844, 10.099, 21.874], [1.849, 6.602, 21.874], [7.626, 7.581, 15.24], [7.268, 2.944, 19.669], [4.239, 1.357, 23.887], [9.501, 8.186, 18.136], [3.096, 6.601, 23.462], [6.319, 4.808, 20.172], [4.869, 1.328, 18.019], [1.733, 6.633, 19.771], [3.221, 2.136, 16.562], [4.011, 8.548, 14.578], [5.986, 3.167, 18.068], [0.435, 4.856, 22.36], [4.025, 5.033, 16.633], [1.801, 8.354, 23.831], [3.028, 0.398, 18.391], [0.801, 7.041, 17.967], [8.348, 10.102, 23.463], [7.051, 1.356, 23.842], [3.933, 7.042, 15.889], [8.4, 1.383, 20.348], [4.241, 4.848, 23.882], [0.434, 8.356, 22.356], [5.683, 8.354, 22.363], [9.633, 7.074, 16.141], [5.4, 9.872, 18.558], [8.871, 9.705, 19.249], [8.348, 3.359, 15.472], [0.663, 10.118, 18.136], [6.104, 8.317, 20.301], [5.045, 9.848, 13.58], [8.197, 3.277, 13.744], [1.904, 6.751, 15.496], [2.705, 3.596, 15.268], [2.512, 10.411, 12.415], [3.158, 8.26, 19.896], [1.227, 0.981, 13.843], [0.985, 2.363, 18.02], [5.431, 6.601, 18.729], [4.677, 8.248, 18.85], [3.65, 8.05, 17.421], [8.192, 9.089, 16.688], [9.35, 5.496, 11.198], [0.831, 2.663, 15.246], [6.61, 0.3, 11.612], [6.006, 6.948, 15.927], [7.334, 0.998, 18.063], [6.822, 6.619, 19.92], [8.041, 1.566, 13.355], [7.58, 0.535, 16.038], [6.748, 4.049, 13.177], [1.818, 0.907, 17.128]]}, "structure_after_r2SCAN": {"cell_angstrom": [10.5, 10.5, 29.0], "elements": "O Si Si O O Si Si O O Si O O O O O O Si Si O O O O O Si O O O O O Si O O Si Si Si O O O O O Si O Si O O Si O Si O O O O O O Si Si Si O Si O Si O O O O O Si Si Si O O O O O Hf O O O O O Hf O Hf O Hf O O O O Hf O O O O O Hf O Hf Hf O Hf O O Hf Hf O O O O Hf O O Hf O O Hf Hf O Hf Hf O Hf Hf O O O Hf O O O O Hf O Hf O O Hf Hf O O O O O O Po Al O Po O O Po O O Al O O O O O O O Al O Po O Al", "tags": "1000100101101101111100110000111110100111001011001001100111001011001001112222122121212212112222211222212112121122122112121111112121122112221111111111111111111111111111", "positions_angstrom": [[0.474, 3.599, 10.55], [0.858, 0.258, 6.499], [0.683, 7.931, 6.151], [0.767, 7.976, 7.782], [4.872, 5.964, 12.844], [5.648, 7.048, 6.406], [1.409, 3.101, 6.564], [7.464, 6.438, 13.587], [6.904, 7.275, 5.354], [2.65, 0.158, 10.825], [0.218, 8.065, 11.914], [8.52, 2.298, 8.027], [2.659, 2.305, 13.691], [4.228, 0.2, 10.513], [2.857, 6.079, 7.871], [0.965, 5.464, 12.444], [0.44, 6.409, 16.371], [8.06, 0.962, 11.884], [8.283, 7.943, 10.985], [2.033, 9.345, 10.058], [10.346, 3.455, 6.306], [1.143, 9.414, 5.617], [2.748, 5.163, 19.278], [9.561, 8.889, 11.124], [4.306, 6.373, 5.75], [8.108, 4.556, 6.805], [7.948, 8.412, 7.438], [8.141, 2.042, 5.554], [9.197, 10.282, 11.876], [7.473, 2.479, 9.28], [6.705, 5.917, 11.116], [1.519, 6.541, 10.124], [4.23, 7.087, 11.831], [8.178, 8.204, 5.818], [5.777, 0.25, 10.21], [1.36, 10.481, 8.022], [1.685, 6.778, 5.624], [2.101, 1.624, 10.378], [6.314, 9.452, 9.417], [2.718, 7.34, 12.354], [8.206, 0.493, 6.107], [6.148, 6.028, 7.554], [6.458, 5.535, 12.689], [6.993, 0.261, 7.202], [0.448, 4.795, 16.568], [1.321, 6.881, 11.724], [1.627, 2.932, 8.151], [8.802, 3.104, 6.63], [9.992, 9.303, 9.626], [5.395, 8.51, 7.135], [6.852, 3.969, 9.056], [8.269, 2.053, 10.662], [4.108, 6.589, 10.27], [9.749, 0.4, 6.622], [2.838, 5.842, 6.277], [1.788, 3.088, 9.75], [8.134, 6.392, 10.574], [9.307, 1.23, 16.739], [6.639, 9.308, 7.871], [1.596, 1.596, 5.931], [10.353, 4.456, 11.788], [2.412, 4.269, 5.992], [5.061, 8.476, 11.998], [6.138, 1.562, 9.345], [9.667, 7.594, 5.628], [8.064, 9.692, 5.112], [2.877, 5.858, 9.489], [0.899, 9.18, 8.872], [7.376, 5.182, 8.123], [8.302, 6.166, 8.983], [9.724, 3.54, 12.917], [2.909, 4.271, 9.892], [4.337, 6.59, 22.026], [4.007, 8.34, 23.837], [2.859, 10.09, 23.411], [6.816, 4.84, 23.791], [8.723, 3.184, 18.526], [9.26, 8.343, 23.834], [6.859, 10.093, 21.831], [0.443, 4.87, 20.181], [0.195, 1.34, 22.305], [8.081, 6.956, 18.99], [5.452, 4.839, 22.312], [0.298, 8.333, 20.119], [2.862, 3.09, 23.409], [1.564, 4.845, 23.787], [0.604, 1.299, 20.208], [6.865, 6.584, 21.829], [6.733, 9.241, 14.331], [6.761, 10.197, 19.744], [4.335, 3.09, 22.018], [4.333, 10.093, 22.026], [9.586, 6.594, 22.021], [1.562, 1.34, 23.777], [9.26, 4.845, 23.838], [1.672, 9.879, 19.694], [1.533, 0.062, 15.473], [8.115, 6.59, 23.414], [5.45, 1.342, 22.316], [9.258, 1.336, 23.833], [8.113, 3.091, 23.419], [5.278, 0.721, 16.045], [1.609, 3.094, 21.825], [1.637, 3.238, 19.642], [4.498, 4.695, 18.39], [6.865, 3.091, 21.833], [3.478, 2.862, 19.087], [9.585, 3.094, 22.029], [5.572, 1.402, 20.115], [9.489, 1.1, 18.812], [9.579, 10.09, 22.016], [6.818, 8.34, 23.783], [9.592, 3.262, 16.666], [1.609, 10.087, 21.824], [1.614, 6.59, 21.824], [7.432, 7.529, 15.229], [7.012, 2.922, 19.63], [4.004, 1.345, 23.837], [9.293, 8.172, 18.133], [2.862, 6.589, 23.412], [6.068, 4.798, 20.112], [4.634, 1.306, 17.939], [1.51, 6.618, 19.73], [2.975, 2.172, 16.532], [3.845, 8.601, 14.564], [5.74, 3.15, 18.004], [0.2, 4.844, 22.31], [3.803, 5.037, 16.548], [1.566, 8.342, 23.781], [2.79, 0.393, 18.351], [0.594, 7.023, 17.916], [8.113, 10.09, 23.413], [6.816, 1.344, 23.792], [3.717, 7.06, 15.835], [8.154, 1.37, 20.302], [4.006, 4.836, 23.832], [0.199, 8.344, 22.306], [5.448, 8.341, 22.313], [9.423, 7.011, 16.103], [5.161, 9.845, 18.492], [8.624, 9.709, 19.186], [8.184, 3.511, 15.391], [0.427, 10.124, 18.076], [5.862, 8.301, 20.249], [4.914, 9.829, 13.549], [8.152, 3.285, 13.674], [1.685, 6.734, 15.429], [2.372, 3.645, 15.309], [2.456, 10.439, 12.426], [2.925, 8.255, 19.857], [1.112, 1.007, 13.793], [0.746, 2.36, 17.978], [5.208, 6.594, 18.67], [4.438, 8.234, 18.806], [3.41, 8.024, 17.381], [7.986, 9.046, 16.668], [9.269, 5.48, 11.212], [0.572, 2.602, 15.252], [6.584, 0.299, 11.621], [5.787, 6.931, 15.868], [7.047, 0.983, 18.023], [6.586, 6.609, 19.878], [8.041, 1.548, 13.364], [7.353, 0.467, 16.029], [6.742, 3.995, 12.96], [1.587, 0.905, 17.078]]}, "run_times": ["melt and quench of 2 cells with the learned potential PET-MAD, 64 runs (166 atoms): 2,505 to 5,119 s each on 4 vCPUs (AMD EPYC, Intel Xeon).", "r²SCAN relaxation, 127 runs (166 atoms): 404 to 3,787 s each on 16 vCPUs (AMD EPYC, Intel Xeon).", "HSE06 single point, 4 runs (166 atoms): 652 to 1,815 s each on 16 vCPUs (AMD EPYC, Intel Xeon)."]}